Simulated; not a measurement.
{"formula": "ScMg5", "space_group": "P4/mmm", "property": "magnetic ground state among collinear orders", "method": {"name": "r²SCAN", "program": "dft", "known_error": "On metals with no moment on V to Ni or in an f shell in our tests, it told rightly whether a magnet has a net moment or is an antiferromagnet in 4 of 7, gave moments to 7 of 18 that have no magnetic order, and made weak magnets' moments several times too large. Its competing phases and elements may have used any of our builds. Put on one zero, their energies agreed within 0.13 meV per atom in nine of ten, but about one magnetic run in fifty ended in another state."}, "notes": ["The moments are spins alone, and a site's is that within a sphere whose radius is about 0.4 of its atom's shortest bond.", "The polarisation is averaged over about 0.1 eV.", "r²SCAN can give a metal moments that are too large, or that the real one lacks, and can choose the wrong order."], "caution": "Some of these results are doubtful; see the notes after them.", "values": {"magnetic_order": "ferromagnetic", "kind_of_order_is_decided_in_this_method": false, "net_moment_μB_per_formula_unit": 0.72, "magnetisation_T": 0.062, "site_moments_μB": {"Sc": 0.43}, "spin_polarisation_at_fermi_level_percent": 11, "list_of_orders": [{"order": "spins opposed in none of the Sc–Sc pairs at 3.35 Å and all at 12.16 Å", "energy_meV_per_magnetic_atom": -8.1}, {"order": "parallel spins", "energy_meV_per_magnetic_atom": 0}, {"order": "spins opposed in half of the Sc–Sc pairs at 3.35 Å and none at 12.16 Å (0.3 μB on Sc)", "energy_meV_per_magnetic_atom": 16.1}, {"order": "spins opposed in half of the Sc–Sc pairs at 3.35 Å and all at 12.16 Å (0.2 μB on Sc)", "energy_meV_per_magnetic_atom": 17.3}]}, "structure": {"cell": {"a": 3.354, "c": 12.156}, "sites": [["Sc", "1a", 0, 0, 0], ["Mg", "1d", 0.5, 0.5, 0.5], ["Mg", "2g", 0, 0, 0.3349], ["Mg", "2h", 0.5, 0.5, 0.1724]], "relaxed_in": "r²SCAN", "starting_structure": "a calculated one from the Alexandria database"}, "ground_state": {"method": "r²SCAN", "program": "dft", "energy_above_hull_meV_per_atom": 5}, "notes_on_the_results": {"notes": ["By their coarse meshes of k-points, the list's energies can be several meV off.", "The magnetic order is undecided, since the lowest states are too close to rank with confidence. One of them has opposed spins and no net moment, and the values are for another.", "This is the lowest state found from seven collinear starts. The list's distances and energies, per Sc, are from rougher runs with fewer k-points, on the structure relaxed from parallel spins. With the full k-points, and relaxed only where that promised a gain, the best other state lies 0.5 meV per Sc higher. The list leaves out the state without moments, which lies at +23."]}}